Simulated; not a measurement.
{"formula": "TiCu4Sn", "space_group": "F-43m", "property": "magnetic ground state among collinear orders", "method": {"name": "r²SCAN", "program": "dft", "known_error": "On metals with no moment on V to Ni or in an f shell in our tests, it told rightly whether a magnet has a net moment or is an antiferromagnet in 4 of 7, gave moments to 7 of 18 that have no magnetic order, and made weak magnets' moments several times too large. Its competing phases and elements may have used any of our builds. Put on one zero, their energies agreed within 0.13 meV per atom in nine of ten, but about one magnetic run in fifty ended in another state."}, "notes": ["The moments are spins alone, and a site's is that within a sphere whose radius is about 0.4 of its atom's shortest bond.", "The values with spin–orbit coupling rest on a further run, with no atom moved and the spins started along c. All the others leave it out.", "The polarisation is averaged over about 0.1 eV.", "r²SCAN can give a metal moments that are too large, or that the real one lacks, and can choose the wrong order."], "caution": "Some of these results are doubtful; see the notes after them.", "structure": {"cell": {"a": 6.956}, "sites": [["Ti", "4a", 0, 0, 0], ["Cu", "16e", 0.6254, 0.6254, 0.6254], ["Sn", "4c", 0.25, 0.25, 0.25]], "relaxed_in": "r²SCAN", "starting_structure": "a calculated one from the Alexandria database"}, "values": {"magnetic_order": "ferromagnetic", "kind_of_order_is_decided_in_this_method": true, "net_moment_μB_per_formula_unit": 1.88, "magnetisation_T": 0.26, "site_moments_μB": {"Ti": 1.35, "Cu": 0.04}, "spin_polarisation_at_fermi_level_percent": 86, "with_spin_orbit": {"sizes_of_spin_moments_μB": {"Ti": 1.37}, "net_spin_moment_μB_per_formula_unit": 1.92}, "without_it_on_the_same_k_points": {"sizes_of_spin_moments_μB": {"Ti": 1.37}, "net_spin_moment_μB_per_formula_unit": 1.92}, "list_of_orders": [{"order": "parallel spins", "energy_meV_per_magnetic_atom": 0}, {"order": "spins opposed in 1/4 of the Ti–Ti pairs at 4.92 Å and half at 6.96 Å", "energy_meV_per_magnetic_atom": 37}, {"order": "spins opposed in half of the Ti–Ti pairs at 4.92 Å and all at 6.96 Å", "energy_meV_per_magnetic_atom": 57}, {"order": "spins opposed in 2/3 of the Ti–Ti pairs at 4.92 Å and none at 6.96 Å", "energy_meV_per_magnetic_atom": 61}]}, "ground_state": {"method": "r²SCAN", "program": "dft", "energy_above_hull_meV_per_atom": 89}, "notes_on_the_results": {"notes": ["By their coarse meshes of k-points, the list's energies can be several meV off.", "This is the lowest state found from six collinear starts. The list's distances and energies, per Ti, are from rougher runs with fewer k-points, on the structure relaxed from parallel spins. With the two compared states relaxed and with the full k-points, the best other state of short period (spins opposed in 2/3 of the pairs at 4.92 Å and none at 6.96 Å) lies 51 meV per Ti higher. An order that turns over less often, as with two layers up and two down, or unevenly, as with one spin in four, lies closer to parallel spins, at +37 meV per Ti in the rougher runs, but isn't counted as the best other state. The list leaves out further states, from +70 up."]}}